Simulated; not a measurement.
{"formula": "Y3Sc2Al3O12", "space_group": "Ia-3d", "property": "lattice thermal conductivity", "of": {"temperature_K": 600}, "method": {"name": "the phonons' Boltzmann equation with three-phonon, four-phonon and isotope scattering, and wave-like tunnelling between branches, on forces from r²SCAN", "program": "The DFT code, phono3py 4.13 and FourPhonon 1.3, with our own scripts for the force constants", "known_error": "In our test of r²SCAN near 300 K on 44 crystals that are bonded in three dimensions, it lay typically 13% above single crystals' measured values and 50% above polycrystals', and one in ten was off by a factor of 2."}, "notes": ["The crystal is taken as perfectly ordered, and any mixing of its elements on one kind of site, as in a solid solution, would usually lower the conductivity, and greatly if their masses differ widely.", "The conductivity is a mean over directions, for the perfect lattice as it is at 0 K, whether or not that survives to this temperature.", "The force constants were fitted to the forces in 18 randomly displaced supercells, with Born charges found by perturbation theory with r²SCAN.", "The strongest bonds set the cubic forces' share, which says little of a loosely held atom.", "The carriers' medians are weighted by the heat that each mode carries, and that of the free path needn't be the product of the other two. These medians follow whichever modes still carry the heat, so more scattering can raise them.", "Branches are counted from the lowest at each wavevector.", "The phonons' mesh has 125 wavevectors, and a listed mode's share of the heat is that of all its equivalent wavevectors together. The modes nearest Γ also stand for the longer waves that the mesh misses, so their shares, and those of the lowest frequencies, depend on the mesh.", "Tunnelling between branches is in the conductivity, and is left out of the shares of the heat and of the medians.", "The grains' walls are taken to scatter every phonon.", "Wavevectors q are in the reciprocal axes of the conventional cell.", "The remaining notes are on the crystal's structure and ground state.", "The gap in r²SCAN is typically 20 to 30% too narrow, by our tests."], "values": {"conductivity_W_per_m_K": 3.5, "isotopically_pure_conductivity_W_per_m_K": 3.5, "conductivity_in_100_nm_grains_W_per_m_K": 2.8, "frequency_below_which_heat_is_carried_in_100_nm_grains_cm-1": {"50%": 65, "90%": 330}, "percent_of_heat_by_the_lowest_three_branches_in_100_nm_grains": 70, "lattice_thermal_diffusivity_mm2_per_s": 1.1, "isochoric_heat_capacity_MJ_per_m3_K": 3.22, "heat_carriers": {"median_free_path_nm": 34, "median_speed_km_per_s": 4.2, "median_lifetime_ps": 6.5, "percent_of_heat_capacity_that_carries_half_the_heat": 0.18}, "frequency_below_which_heat_is_carried_cm-1": {"50%": 60, "90%": 217}, "percent_of_heat_by_frequency_cm-1": {"0 to 50": 31, "50 to 100": 48, "100 to 150": 6, "150 to 200": 4, "200 to 250": 2, "250 to 300": 1, "300 to 350": 1, "350 to 400": 1, "400 to 450": 1, "over 450": 4}, "percent_of_heat_by_branch": {"1": 30, "2": 24, "3": 25, "4": 1, "5": 1, "6": 1, "7 to 240": 18}, "modes_that_carry_the_most_heat": [{"branch": 3, "at": "q = (1/5, 1/5, 0)", "equivalent_wavevectors": 12, "frequency_cm-1": 61, "speed_km_per_s": 7.8, "lifetime_ps": 9.4, "percent_of_heat": 19.5}, {"branch": 1, "at": "q = (1/5, 1/5, 0)", "equivalent_wavevectors": 12, "frequency_cm-1": 34, "speed_km_per_s": 4.3, "lifetime_ps": 23, "percent_of_heat": 14.5}, {"branch": 2, "at": "q = (1/5, 1/5, 0)", "equivalent_wavevectors": 12, "frequency_cm-1": 36, "speed_km_per_s": 4.6, "lifetime_ps": 14, "percent_of_heat": 10.4}, {"branch": 1, "at": "q = (2/5, 1/5, 1/5)", "equivalent_wavevectors": 24, "frequency_cm-1": 58, "speed_km_per_s": 4.1, "lifetime_ps": 6.5, "percent_of_heat": 5.6}, {"branch": 2, "at": "q = (2/5, 1/5, 1/5)", "equivalent_wavevectors": 24, "frequency_cm-1": 60, "speed_km_per_s": 4.2, "lifetime_ps": 5.7, "percent_of_heat": 5.2}, {"branch": 3, "at": "q = (2/5, 0, 0)", "equivalent_wavevectors": 6, "frequency_cm-1": 86, "speed_km_per_s": 7.4, "lifetime_ps": 4.3, "percent_of_heat": 3.4}, {"branch": 1, "at": "q = (3/5, 1/5, 0)", "equivalent_wavevectors": 24, "frequency_cm-1": 71, "speed_km_per_s": 3.6, "lifetime_ps": 5.2, "percent_of_heat": 3.1}, {"branch": 1, "at": "q = (2/5, 0, 0)", "equivalent_wavevectors": 6, "frequency_cm-1": 46, "speed_km_per_s": 4.0, "lifetime_ps": 12, "percent_of_heat": 2.9}], "heat_capacity_weighted_anharmonic_linewidth_percent_of_frequency": 3.3, "cubic_forces_at_classical_thermal_displacements_percent_of_harmonic": 19, "four_phonon_percent_of_heat_carrying_phonons_scattering": 7, "tunnelling_percent_of_conductivity": 36}, "structure": {"cell": {"a": 12.333}, "sites": [["Y", "24c", 0.125, 0, 0.25], ["Sc", "16a", 0, 0, 0], ["Al", "24d", 0.375, 0, 0.25], ["O", "96h", 0.0315, 0.0568, 0.6568]], "relaxed_in": "r²SCAN", "starting_structure": "a calculated one from the Materials Project"}, "ground_state": {"method": "r²SCAN", "program": "dft", "energy_above_hull_meV_per_atom": 0, "magnetic_order": "none"}, "notes_on_the_results": {"notes": ["The conductivity would be 5% higher without four-phonon scattering, and unchanged in the relaxation-time approximation.", "Our own correction for the longest sound waves, which phono3py's mesh samples poorly, gives 14% of the conductivity.", "Tunnelling isn't calculated again for the mean values without four-phonon scattering, with one isotope of each element and in grains, but is held at 1.3 W/(m K).", "By the fitted force constants, the lowest optical mode at Γ is 105 cm⁻¹, with 74% of its kinetic energy on Y and 15% on Sc; and the lowest mode of the waves that double the cell, at N, is 79 cm⁻¹, moving the atoms mostly across the wavevector, with 52% of its kinetic energy on Y, 23% on O and 15% on Sc.", "A separate calculation of its harmonic spectrum, by frozen waves, found no imaginary mode at its own wavevectors."]}, "run_times": {"this_property": ["Drawing of randomly displaced supercells: 5 s on 4 vCPUs (AMD EPYC).", "r²SCAN single point, 22 runs: from 26 s (240 atoms, 2 k-points) to 3.4 min (400 atoms, 2 k-points) on 16 vCPUs, summing to 25 min.", "r²SCAN DFPT permittivity and Born charges with their ground state (80 atoms, 3×3×3 k-mesh, further k-points of its own for the field's response): 57 s on 16 vCPUs (AMD EPYC).", "phono3py and FourPhonon, phonon Boltzmann transport with three-phonon scattering and randomly sampled four-phonon processes, after a fit of force constants to given forces (80 atoms, 125 three-phonon q-points): 14 min on 32 vCPUs (Intel Xeon).", "Together these used 14 vCPU-hours."]}}